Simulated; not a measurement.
{"material": "Immm Nb₃B₄(001) on P6/mmm ThIr₅(10-10)", "family": "joints between two conductors", "design": {"substrate": "ThIr5", "film": "Nb3B4", "fit": 1}, "method": "One abrupt interface between two stoichiometric slabs in vacuum, at 0 K, with the film strained to the substrate. Indices are on the axes of each space group's standard setting. Each crystal was relaxed beforehand in r²SCAN+rVV10 in VASP. The learned potential PET-MAD ranked its faces and endings, and with D3 chose the arrangement, and but for magnetic metals and some other magnets set the film's thinning and inner displacements and each slab's far face, which DFT holds as they are. r²SCAN+rVV10 in our DFT code (PAW, 480 eV, dipole correction) relaxed up to 6 Å on each side of the interface, and the same atoms of each slab alone, for up to three pairs of endings. The values are those of the pair with the highest work of separation less the cost of its two cuts, which is the potential's less what the bare slabs gain in DFT.", "check_against_measurements": {"summary": "The works were compared with published values for 30 pairs. The 6 pairs of solid elements, whose values rest on estimated surface energies, were 0.27 J/m² off (root mean square), but the 24 of a metal on a carbide, nitride or boride, mostly measured as liquid drops and then raised by 28% (the median by which the solid metals' calculated surface energies exceed their liquids' measured surface tensions), were 1.3 J/m² too high on average, and their differences hardly beat predicting none (1.15 against 1.26 J/m²). The work functions of 41 faces, nearly all of elements, were 0.31 eV off, and 0.11 eV too low on average. Works between other compounds, and the distance, are unchecked. About a fifth of the library was added after this comparison: most of its magnets, ordered alloys and semimetals, every crystal of over 24 atoms, and those with Pr, Nd or a noble gas.", "properties": {"work of separation": {"bar": "missed, with an error in a change of 1.18 J/m², against a bar of 0.45 and 1.44 for predicting no change", "least_change_taken_as_resolved": "1.45 J/m²"}, "contact potential": {"bar": "missed, with an error in a change of 0.41 eV, against a bar of 0.30 and 0.82 for predicting no change", "least_change_taken_as_resolved": "0.45 eV"}}}, "warnings": ["Nothing tests how far the two crystals would react in time, or whether this interface could be grown. Other faces, endings or oxygen contents can give very different values."], "substrate": {"formula": "ThIr5", "space_group": "P6/mmm", "lattice_lengths_A": [5.281, 5.281, 4.333], "face": "(10-10)", "cells_in_the_ending": 1, "outer_planes_before_relaxing": "Ir, Ir₂ at 0.8 Å, Ir at 1.5 Å", "on_the_relaxed_bare_face": "each element's outermost atom lies at a depth of 0.0 Å for Ir and 2.8 Å for Th", "bare_work_function_eV": 5.63}, "film": {"formula": "Nb3B4", "space_group": "Immm", "lattice_lengths_A": [3.141, 3.298, 14.069], "face": "(001)", "cells_in_the_ending": 1, "outer_planes_before_relaxing": "Nb, B at 0.7 Å, B at 1.7 Å, Nb at 2.6 Å", "on_the_relaxed_bare_face": "each element's outermost atom lies at a depth of 0.0 Å for Nb and 0.8 Å for B", "note": "The lattice lengths are the unstrained crystal's, and the bare levels the strained film's.", "bare_work_function_eV": 4.34}, "fit": "7 cells of Nb₃B₄(001) on 3 of ThIr₅(10-10), with [210] along [1-213], in 68.6 Å² and 152 atoms; the film is strained by −0.8% and −4.6% in the plane and +1.5% along its normal", "values": {"work_of_separation_J_per_m2": 4.9, "shortest_distance_across_A": 2.32, "contact_potential_eV": -1.28}, "standard_errors": {}, "definitions": {"work_of_separation_J_per_m2": "The energy to part the interface into two relaxed slabs, with the film still strained.", "shortest_distance_across_A": "The shortest distance between an atom of the substrate and one of the film.", "contact_potential_eV": "The film's work function less the substrate's, on the bare faces that join."}, "search": ["the learned potential PET-MAD, with D3's dispersion, relaxed 32 placings of 2 pairs of endings, and has a work of separation of 5.46 J/m² for this one", "ThIr₅ ends, before relaxing and in one cell of its face, in Ir, Ir₂ at 0.8 Å, Ir at 1.5 Å", "Nb₃B₄ ends, before relaxing and in one cell of its face, in Nb, B at 0.7 Å, B at 1.7 Å, Nb at 2.6 Å"], "other_endings": ["in the same DFT with ThIr₅ ending in ThIr, Ir at 1.5 Å, Ir₂ at 2.3 Å, which ranks 1.07 J/m² behind: contact potential +0.81 eV and work of separation 3.83 J/m², with a bare work function of 3.53 eV for ThIr₅ and B–Ir nearest across (its joined cell's furthest atom, of Ir, moved 1.44 Å; less sure, for a rearranged joined cell)"], "bonding": "shortest distance across 2.32 Å (B–Ir, the film's atom first); contacts within 1.17 times their covalent radii and 0.7 Å of both atoms' shortest: B–Ir 1.5 per nm² at 2.32 Å, Nb–Ir 30.6 per nm² at 2.47–3.26 Å", "structure": {"cell_A": [[4.333, 5.281, 0.0], [-8.666, 5.281, 0.0], [0.0, 0.0, 40.32]], "symbols": "Th Ir Ir Ir Ir Ir Th Ir Ir Ir Ir Ir Th Ir Ir Ir Ir Ir Th Ir Ir Ir Ir Ir Th Ir Ir Ir Ir Ir Th Ir Ir Ir Ir Ir Th Ir Ir Ir Ir Ir Th Ir Ir Ir Ir Ir Th Ir Ir Ir Ir Ir Nb B B Nb B B Nb Nb B B Nb B B Nb Nb B B Nb B B Nb Nb B B Nb B B Nb Nb B B Nb B B Nb Nb B B Nb B B Nb Nb B B Nb B B Nb Nb B B Nb B B Nb Nb B B Nb B B Nb Nb B B Nb B B Nb Nb B B Nb B B Nb Nb B B Nb B B Nb Nb B B Nb B B Nb Nb B B Nb B B Nb", "substrate_atoms": 54, "positions_from_the_learned_potential_A": [[-4.37, 7.68, 7.34], [-6.5, 5.43, 7.09], [-4.34, 5.08, 8.51], [-2.18, 6.3, 9.55], [-2.17, 8.96, 9.11], [-4.34, 7.81, 10.17], [4.28, 5.22, 11.68], [-2.17, 7.96, 11.6], [-4.33, 7.92, 13.14], [-2.17, 9.24, 13.9], [-2.17, 6.6, 13.9], [-4.34, 10.47, 14.95], [-4.3, 7.79, 16.19], [-6.34, 5.31, 16.18], [-4.33, 5.17, 18.08], [-2.18, 6.66, 18.39], [-2.37, 9.23, 18.32], [-4.29, 7.73, 19.38], [-0.04, 2.4, 7.34], [2.16, 5.43, 7.09], [-4.34, 10.36, 8.51], [-6.51, 6.3, 9.55], [2.16, 3.68, 9.11], [-0.0, 2.53, 10.17], [-0.06, 5.22, 11.68], [2.16, 2.68, 11.6], [-0.0, 2.64, 13.14], [2.17, 3.96, 13.9], [-6.5, 6.6, 13.9], [-0.03, 5.33, 14.71], [-0.11, 2.72, 15.9], [2.05, 5.52, 16.32], [-0.0, 0.26, 17.67], [-6.46, 6.66, 18.37], [2.36, 3.91, 18.36], [0.09, 2.74, 18.62], [-0.04, 7.68, 7.34], [-2.17, 5.43, 7.09], [-0.0, 5.08, 8.51], [2.16, 6.3, 9.55], [-2.17, 3.68, 9.11], [-0.0, 7.81, 10.17], [-4.39, 5.22, 11.68], [-2.17, 2.68, 11.6], [-4.33, 2.64, 13.14], [-2.17, 3.96, 13.9], [2.17, 6.6, 13.9], [-4.3, 5.32, 14.62], [-4.27, 2.69, 15.95], [-2.22, 5.11, 16.33], [0.02, 5.31, 18.02], [2.18, 6.47, 19.0], [-2.11, 4.06, 18.96], [-0.05, 7.94, 18.66], [-1.71, 3.93, 33.23], [-3.57, 2.8, 32.5], [-3.26, 4.31, 31.56], [-2.02, 2.42, 30.64], [0.45, 6.57, 29.73], [-0.48, 2.05, 28.77], [2.0, 6.2, 28.01], [-3.57, 2.8, 26.17], [-1.71, 3.93, 25.42], [-2.02, 2.42, 24.48], [-0.16, 3.56, 23.54], [-2.01, 2.42, 22.65], [1.98, 6.21, 21.73], [-0.48, 2.07, 20.94], [-4.81, 4.68, 33.23], [-2.33, 8.83, 32.5], [-6.35, 5.06, 31.56], [-5.12, 3.18, 30.64], [-2.64, 7.33, 29.73], [-3.57, 2.8, 28.77], [-1.09, 6.95, 28.01], [-2.33, 8.84, 26.17], [-4.81, 4.69, 25.41], [-5.12, 3.18, 24.47], [-3.25, 4.31, 23.55], [-5.12, 3.17, 22.65], [-1.1, 6.93, 21.73], [-3.55, 2.8, 20.96], [-7.9, 5.44, 33.23], [3.24, 4.31, 32.5], [-0.78, 0.54, 31.56], [-3.88, 9.21, 30.64], [-5.74, 8.08, 29.73], [-2.33, 8.84, 28.77], [-4.19, 7.7, 28.01], [3.24, 4.31, 26.17], [-7.91, 5.44, 25.41], [-3.88, 9.21, 24.45], [-6.36, 5.06, 23.55], [-3.89, 9.21, 22.6], [-4.2, 7.71, 21.67], [-2.28, 8.83, 20.86], [2.0, 6.19, 33.23], [0.14, 5.06, 32.5], [0.45, 6.57, 31.56], [1.69, 4.69, 30.64], [-0.17, 3.55, 29.73], [3.24, 4.31, 28.77], [1.38, 3.18, 28.01], [0.14, 5.06, 26.17], [2.0, 6.19, 25.42], [1.69, 4.69, 24.46], [-0.8, 0.54, 23.54], [1.68, 4.7, 22.58], [1.4, 3.19, 21.73], [3.22, 4.38, 20.79], [-1.09, 6.95, 33.23], [-2.95, 5.82, 32.5], [-2.64, 7.33, 31.56], [-1.4, 5.44, 30.64], [-3.26, 4.31, 29.73], [0.14, 5.06, 28.77], [-1.71, 3.93, 28.01], [-2.95, 5.82, 26.17], [-1.1, 6.95, 25.41], [-1.4, 5.44, 24.46], [0.46, 6.56, 23.54], [-1.39, 5.43, 22.59], [-1.69, 3.93, 21.74], [0.15, 5.06, 20.7], [-4.19, 7.7, 33.23], [-6.05, 6.57, 32.5], [-5.74, 8.08, 31.56], [-4.5, 6.19, 30.64], [-6.36, 5.06, 29.73], [-2.95, 5.82, 28.77], [-4.81, 4.69, 28.01], [-6.05, 6.57, 26.17], [-4.19, 7.7, 25.41], [-4.5, 6.2, 24.46], [-2.65, 7.32, 23.52], [-4.5, 6.2, 22.61], [-4.81, 4.69, 21.76], [-2.96, 5.8, 20.81], [1.38, 3.18, 33.23], [-0.48, 2.04, 32.5], [-0.16, 3.55, 31.56], [1.07, 1.67, 30.64], [-0.79, 0.54, 29.73], [-6.05, 6.57, 28.77], [-7.9, 5.44, 28.01], [-0.47, 2.05, 26.17], [1.38, 3.18, 25.41], [1.07, 1.67, 24.47], [-5.73, 8.09, 23.52], [1.07, 1.67, 22.64], [-7.92, 5.43, 21.74], [-6.09, 6.52, 20.89]], "relaxed_positions_A": [[-4.37, 7.68, 7.34], [-6.5, 5.43, 7.09], [-4.34, 5.08, 8.51], [-2.18, 6.3, 9.55], [-2.17, 8.96, 9.11], [-4.34, 7.81, 10.17], [4.28, 5.22, 11.68], [-2.17, 7.96, 11.6], [-4.33, 7.92, 13.14], [-2.17, 9.24, 13.9], [-2.17, 6.6, 13.9], [-4.33, 10.47, 14.96], [-4.3, 7.81, 16.2], [-6.36, 5.29, 16.18], [-4.32, 5.17, 18.1], [-2.17, 6.63, 18.48], [-2.33, 9.2, 18.34], [-4.3, 7.73, 19.41], [-0.04, 2.4, 7.34], [2.16, 5.43, 7.09], [-4.34, 10.36, 8.51], [-6.51, 6.3, 9.55], [2.16, 3.68, 9.11], [-0.0, 2.53, 10.17], [-0.06, 5.22, 11.68], [2.16, 2.68, 11.6], [0.0, 2.64, 13.14], [2.17, 3.96, 13.9], [-6.5, 6.6, 13.9], [-0.02, 5.32, 14.7], [-0.1, 2.73, 15.92], [2.05, 5.35, 16.29], [-0.01, 0.24, 17.66], [-6.43, 6.63, 18.35], [2.36, 3.91, 18.44], [0.11, 2.68, 18.67], [-0.04, 7.68, 7.34], [-2.17, 5.43, 7.09], [-0.0, 5.08, 8.51], [2.16, 6.3, 9.55], [-2.17, 3.68, 9.11], [-0.0, 7.81, 10.17], [-4.39, 5.22, 11.68], [-2.17, 2.68, 11.6], [-4.33, 2.64, 13.14], [-2.17, 3.96, 13.9], [2.17, 6.6, 13.9], [-4.3, 5.29, 14.65], [-4.29, 2.67, 15.96], [-2.2, 5.22, 16.32], [0.04, 5.27, 18.05], [2.19, 6.48, 18.98], [-2.1, 4.03, 18.98], [-0.03, 7.92, 18.66], [-1.75, 3.92, 33.35], [-3.6, 2.79, 32.62], [-3.29, 4.3, 31.68], [-2.05, 2.42, 30.75], [0.42, 6.56, 29.84], [-0.51, 2.04, 28.89], [1.97, 6.19, 28.13], [-3.6, 2.79, 26.29], [-1.74, 3.93, 25.52], [-2.06, 2.42, 24.57], [-0.19, 3.55, 23.64], [-2.05, 2.42, 22.74], [1.94, 6.21, 21.85], [-0.53, 2.06, 20.99], [-4.84, 4.68, 33.35], [-2.37, 8.83, 32.62], [-6.39, 5.05, 31.68], [-5.15, 3.17, 30.75], [-2.68, 7.32, 29.84], [-3.6, 2.79, 28.89], [-1.13, 6.94, 28.13], [-2.36, 8.83, 26.29], [-4.84, 4.68, 25.51], [-5.15, 3.17, 24.56], [-3.29, 4.3, 23.64], [-5.14, 3.16, 22.71], [-1.13, 6.92, 21.82], [-3.58, 2.79, 21.0], [-7.93, 5.43, 33.35], [3.2, 4.3, 32.62], [-0.82, 0.53, 31.68], [-3.91, 9.2, 30.75], [-5.77, 8.07, 29.84], [-2.37, 8.83, 28.89], [-4.22, 7.7, 28.13], [3.21, 4.3, 26.29], [-7.94, 5.43, 25.51], [-3.91, 9.2, 24.54], [-6.39, 5.05, 23.63], [-3.92, 9.2, 22.66], [-4.23, 7.71, 21.72], [-2.29, 8.83, 20.89], [1.97, 6.19, 33.35], [0.11, 5.05, 32.62], [0.42, 6.56, 31.68], [1.66, 4.68, 30.75], [-0.2, 3.55, 29.84], [3.2, 4.3, 28.89], [1.35, 3.17, 28.13], [0.11, 5.06, 26.29], [1.97, 6.18, 25.52], [1.66, 4.68, 24.56], [-0.82, 0.53, 23.64], [1.65, 4.69, 22.68], [1.37, 3.18, 21.82], [3.16, 4.39, 20.87], [-1.13, 6.94, 33.35], [-2.98, 5.81, 32.62], [-2.67, 7.32, 31.68], [-1.44, 5.43, 30.75], [-3.29, 4.3, 29.84], [0.11, 5.06, 28.89], [-1.75, 3.92, 28.13], [-2.98, 5.81, 26.29], [-1.13, 6.94, 25.5], [-1.44, 5.43, 24.56], [0.41, 6.56, 23.64], [-1.43, 5.42, 22.67], [-1.72, 3.92, 21.85], [0.12, 5.06, 20.76], [-4.22, 7.69, 33.35], [-6.08, 6.56, 32.62], [-5.77, 8.07, 31.68], [-4.53, 6.19, 30.75], [-6.39, 5.06, 29.84], [-2.98, 5.81, 28.89], [-4.84, 4.68, 28.13], [-6.08, 6.56, 26.29], [-4.22, 7.7, 25.5], [-4.53, 6.19, 24.55], [-2.68, 7.32, 23.61], [-4.53, 6.2, 22.67], [-4.83, 4.69, 21.83], [-2.98, 5.76, 20.86], [1.35, 3.17, 33.35], [-0.51, 2.04, 32.62], [-0.2, 3.55, 31.68], [1.04, 1.66, 30.75], [-0.82, 0.53, 29.84], [-6.08, 6.56, 28.89], [-7.94, 5.43, 28.13], [-0.51, 2.04, 26.29], [1.35, 3.17, 25.51], [1.04, 1.66, 24.55], [-5.76, 8.08, 23.61], [1.04, 1.67, 22.72], [-7.96, 5.43, 21.81], [-6.14, 6.52, 20.92]], "largest_force_eV_per_A": 0.013}, "run_times": ["structure search with the learned potential PET-MAD and D3 (152 atoms): 207 s on 16 vCPUs (Intel Xeon).", "r²SCAN+rVV10 relaxation of a slab in our DFT code, 5 runs (54 to 152 atoms): 149 to 1,328 s each on 16 vCPUs (Intel Xeon).", "r²SCAN+rVV10 single point of a slab in our DFT code, 2 runs (152 atoms): 514 to 529 s each on 60 vCPUs (Intel Xeon).", "r²SCAN+rVV10 single point of a slab in our DFT code, 3 runs (54 to 98 atoms): 123 to 288 s each on 16 vCPUs (Intel Xeon)."]}